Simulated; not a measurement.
{"formula": "ZrAu2", "space_group": "I4/mmm", "property": "relaxed structure and formation energy", "method": {"name": "r²SCAN", "program": "our DFT code", "known_error": "On alloys and other crystals with few anions or none in our tests, it missed measured formation enthalpies by 0.05 eV per atom and volumes by 1.5% on average. Its competing phases and elements may have used one too. Put on one zero, their energies agreed within 0.13 meV per atom in nine of ten, but about one magnetic run in fifty ended in another state."}, "notes": ["A learned potential took the relaxation's first steps, and DFT finished it. No distortion of lower symmetry was looked for, except any that an order of spins or orbitals brings, so the crystal may be unstable against one.", "The values with spin–orbit coupling rest on a further run, with no atom moved and the spins started along c. All the others leave it out. In our tests on six compounds, our DFT code and VASP differed by 0.01 eV per atom on average in the coupling's effect on the formation energy.", "The hull is built from a list of measured and predicted phases of these elements, in the same method. Most of those were relaxed by a learned potential and then loosely by DFT, which in a few left the potential's cell as it was.", "In our tests the cohesive energies of 22 transition metals missed by 0.4 eV per atom on average, and a compound carries its elements' errors in proportion.", "The states at the Fermi level are averaged over about 0.1 eV.", "The formation energy is relative to ω-Zr (lower in r²SCAN than its usual form) and fcc Au.", "Our list of phases has no other structure of this formula, so none was compared."], "caution": "Some of these results are doubtful; see the notes after them.", "structure": {"cell": {"a": 3.572, "c": 8.819}, "sites": [["Zr", "2a", 0, 0, 0], ["Au", "4e", 0, 0, 0.3317]], "relaxed_in": "r²SCAN", "before_relaxation": {"source": "a calculated one from the Materials Project", "space_group": "I4/mmm", "cell": {"a": 3.57, "c": 8.831}, "sites": [["Zr", "2a", 0, 0, 0], ["Au", "4e", 0, 0, 0.3317]]}}, "values": {"formation_energy_eV_per_atom": -0.637, "energy_above_hull_meV_per_atom": 0, "cohesive_energy_eV_per_atom": 4.82, "band_gap_eV": 0.0, "states_at_fermi_level_per_eV_per_atom": 0.34, "unenhanced_sommerfeld_coefficient_mJ_per_K2_per_mol_of_atoms": 0.8, "density_g_per_cm3": 14.32, "volume_Å3_per_atom": 18.76, "magnetic_order": "antiferromagnetic", "kind_of_order_is_decided_in_this_method": false, "net_moment_μB_per_formula_unit": 0.0, "formation_energy_with_spin_orbit_eV_per_atom": -0.668, "band_gap_with_spin_orbit_eV": 0.0, "states_at_fermi_level_with_spin_orbit_per_eV_per_atom": 0.33, "dimensions_of_bonding": 3, "is_polar": false, "nearest_neighbours_Å": {"Au–Au": 2.91, "Zr–Au": 2.93}, "neighbours": {"Zr": "10 Au at 2.93 Å and 4 Zr at 3.57 Å", "Au": "5 Au (4 at 2.91 and 1 at 2.97 Å) and 5 Zr at 2.93 Å"}, "lowest_mixture_of_other_formulas": [{"formula": "Zr7Au10", "space_group": "Cmce", "share_of_atoms": 0.515, "formation_energy_eV_per_atom": -0.652, "structure_is_by_analogy": true}, {"formula": "ZrAu3", "space_group": "Pmmn", "share_of_atoms": 0.485, "formation_energy_eV_per_atom": -0.548, "structure_is_from": "the Materials Project"}], "energy_above_that_mixture_meV_per_atom": -36}, "notes_on_the_results": {"notes": ["In a separate calculation of its elastic constants at 0 K, a strain lowered the structure's energy, so it came out mechanically unstable. These values are for it undistorted.", "The relaxed crystal is itself among the listed phases, one from the Materials Project, and the Materials Project or the COD lists a sample in its space group.", "The magnetic order is undecided, since the lowest states are too close to rank with confidence. DFT often gives a metal weak moments that the real one lacks, so this one's may not be real."]}, "run_times": {"relaxation_and_ground_state": ["Our DFT code, r²SCAN single point, 6 runs: from 4 s (3 atoms, 864 k-points, light settings) to 16 s (6 atoms, 432 k-points, spin-polarised, light settings) on 4 vCPUs (AMD EPYC), summing to 45 s.", "Our DFT code, r²SCAN single point, 2 runs (6 atoms, spin-polarised): 9 s (512 k-points, light settings) and 12 s (2,000 k-points) on 16 vCPUs (AMD EPYC).", "Our DFT code, r²SCAN relaxation (3 atoms, 600 k-points, spin-polarised, 5 steps): 12 s on 4 vCPUs (AMD EPYC).", "Our DFT code, r²SCAN relaxation (3 atoms, 4,000 k-points, spin-polarised, 4 steps): 16 s on 16 vCPUs (AMD EPYC).", "Our DFT code, r²SCAN single point (12 atoms, 256 k-points, spin-polarised, light settings): 16 s on 16 vCPUs (AMD EPYC).", "Our DFT code, r²SCAN single point with band energies (6 atoms, 2,000 k-points, bands at 186 k-points, spin-polarised): 15 s on 16 vCPUs (AMD EPYC).", "Our DFT code, r²SCAN single point with density of states (6 atoms, 216 k-points, 1,728-point k-mesh for the density of states, spin-polarised): 15 s on 4 vCPUs (AMD EPYC).", "Our DFT code, r²SCAN+SOC single point with density of states (6 atoms, 216 k-points, 1,728-point k-mesh for the density of states): 58 s on 16 vCPUs (AMD EPYC).", "Together these used 38 vCPU-minutes."]}}